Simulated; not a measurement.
{"material": "Al0.67Sc0.33N with Mg on 4.17% of the cation sites and Hf on 4.17% of the cation sites, stress-free", "series": ["Wurtzites with 2 Mg on cation sites and 2 Hf on cation sites, in a cell of 48 formula units, stress-free: the host changes", "Al0.67Sc0.33N with 2 Mg on cation sites and 2 X on cation sites, in a cell of 48 formula units, stress-free: the element X changes", "Al0.67Sc0.33N with n Mg on cation sites and n Hf on cation sites, in a cell of 48 formula units, stress-free: the number n changes", "Al0.67Sc0.33N with 2 X on cation sites and 2 Hf on cation sites, in a cell of 48 formula units, stress-free: the element X changes"], "method": "Plane-wave PAW DFT in our DFT code, with static nuclei, in a neutral periodic cell of 48 formula units, Al28Sc16Hf2Mg2N48. Structures were searched with the learned potential PET-MAD, which also proposed the steps, and relaxed on r²SCAN+rVV10's forces at the k-point (¼, ¼, ¼). Values in r²SCAN, PBEsol and LDA are each relaxed again in that functional, on its own lattice, and HSE06's are single points on the r²SCAN+rVV10 structures. Energies, gaps and charges are taken on four k-points that include Γ, after a search for lower electronic states, which also tries spin in the main method, and in the others if the gap is narrow. A gap is between the last filled and the first empty level there, a defect's included. The smooth cutoff is centred at 570 eV, or 510 eV in HSE06. The cell's size and c/a are free, and it keeps its hexagonal shape. The cations are in one fixed quasi-random arrangement. Coordinations are Hoppe's effective ones, with their weighted bond lengths. The dopants' and vacancies' sites aren't searched again in the reversed state, so it can differ in energy. Uniform reversal is a climbing elastic band on which the columns of atoms along c are held in step. The atoms are otherwise free. A barrier is its top over the starting state. That top wasn't tested for a second unstable direction, so a lower way may lie beside it. The polarisation is half the charge that a reversal moves along c, by Berry phases. Those phases, and the images' and the reversed state's energies, are at (¼, ¼, ¼). The steepest slope is the field along c at which the band's own path would run downhill throughout. Nothing is relaxed in a field, so it only estimates the intrinsic coercive field. Real films switch by nuclei and moving walls, at lower fields. The free path holds no atoms, and its barrier depends on the cell's size. It was searched with PET-MAD, on which its way between the saddles rests. The other methods have only the saddle that is highest in the main one.", "known_errors": ["The checks against measurements give mean differences, for r²SCAN+rVV10 unless another method is named. Our marks were set beforehand. A value's is in brackets, and changes between compositions or stresses have to be within 50% of their size, with 80% going the right way.", "The polarisation, against the remanent one of AlScN, AlBN, AlYN, AlGdN, GaScN and ZnMgO films: 7% off on 15 values (mark 10%); the changes are 37% off; 6 of 6 go the right way. This met our marks.", "The steepest slope of a uniform reversal's energy against its polarisation, in stress-free cells, against alloy films' coercive fields: 4.0 times as large on 9 values (mark 50%). This missed our marks. In clamped AlScN it's 6 times. Films switch by nuclei and moving walls.", "That slope's relative changes, against those of coercive fields: the changes are 39% off; 12 of 14 go the right way. This met our marks.", "Barriers have no measured values. Other dopants weren't checked, nor the effects of vacancies.", "VASP's r²SCAN+rVV10 differs by 1% on 6 barriers (of 228 meV per formula unit on average).", "In undoped crystals, on 24 barriers (of 409 meV per formula unit on average), the differences from the RPA are 3% for r²SCAN+rVV10, 4% for r²SCAN, 8% for PBEsol, 4% for LDA and 2% for HSE06.", "The free path is searched twice, the second time harder, and the lower sound one is kept. ", "Our DFT code warns that the Berry phases' mesh is coarse, but 2×2×4 k-points changed 7 polarisations by 0.2% at most.", "Another quasi-random arrangement of the dopants changed 12 uniform barriers by 4% on average, and 19 meV per formula unit at most."], "doubts": ["Some of these results are doubtful; see the notes after them."], "starting_state": {"r²SCAN+rVV10": {"a_A": 3.298, "c_A": 4.994, "c_over_a": 1.514, "mean_u": 0.3983, "least_and_most_buckling_of_a_column_A": [0.33, 0.62], "volume_per_cation_site_A3": 23.52, "by_element": {"Al": {"coordination": 4.0, "bond_A": 1.909, "bader_charge_e": 2.49}, "Sc": {"coordination": 4.0, "bond_A": 2.078, "bader_charge_e": 1.88}, "Hf": {"coordination": 4.0, "bond_A": 2.054, "bader_charge_e": 2.32}, "Mg": {"coordination": 4.0, "bond_A": 2.062, "bader_charge_e": 1.69}, "N": {"coordination": 3.8, "bond_A": 1.961, "bader_charge_e": -2.25}}}, "gap_eV": {"r²SCAN+rVV10": 3.43, "HSE06": 4.25}}, "uniform_reversal": {"by the layered hexagonal structure": {"motion": "Each buckled layer flattens, and buckles the other way.", "barrier_meV_per_formula_unit": {"r²SCAN+rVV10": 52.9, "r²SCAN": 62.1, "PBEsol": 28.9, "LDA": 22.1, "HSE06": 51.9}, "polarisation_uC_per_cm2": {"r²SCAN+rVV10": 103.8, "r²SCAN": 105.3, "PBEsol": 100.4, "LDA": 98.4}, "steepest_slope_as_a_field_there_and_back_MV_per_cm": {"r²SCAN+rVV10": [9.2, 7.9], "r²SCAN": [10.1, 9.0], "PBEsol": [5.9, 4.7], "LDA": [5.0, 3.6]}, "reversed_state's_energy_meV_per_formula_unit": {"r²SCAN+rVV10": 6.9, "r²SCAN": 7.0, "PBEsol": 6.5, "LDA": 6.1}, "r²SCAN+rVV10": {"anions'_mean_travel_against_the_cations_A": 1.002, "effective_charge_of_an_anion_over_that_travel_e": -3.04, "images": {"charge_switched_uC_per_cm2": [0.0, 7.1, 15.9, 27.6, 43.7, 64.4, 102.0, 144.0, 161.6, 177.7, 190.3, 200.0, 207.6], "energy_meV_per_formula_unit": [0.0, 4.5, 15.7, 30.8, 45.7, 51.9, 45.0, 52.2, 48.0, 35.5, 21.4, 10.9, 6.9], "largest_force_left_eV_per_A": 0.05}}, "top": {"r²SCAN+rVV10": {"a_A": 3.428, "c_A": 4.436, "c_over_a": 1.294, "mean_u": 0.5347, "least_and_most_buckling_of_a_column_A": [-0.19, -0.09], "volume_per_cation_site_A3": 22.58, "by_element": {"Al": {"coordination": 4.1, "bond_A": 1.948, "bader_charge_e": 2.5}, "Sc": {"coordination": 4.6, "bond_A": 2.11, "bader_charge_e": 1.88}, "Hf": {"coordination": 4.6, "bond_A": 2.086, "bader_charge_e": 2.34}, "Mg": {"coordination": 4.5, "bond_A": 2.109, "bader_charge_e": 1.7}, "N": {"coordination": 4.2, "bond_A": 2.003, "bader_charge_e": -2.26}}}, "gap_eV": {"r²SCAN+rVV10": 1.94, "HSE06": 2.73}}}}, "lowest_free_path_found": {"search": "PET-MAD relaxed 10 paths, towards 1 reversed state. The one that was kept, by its r²SCAN+rVV10 top, began as the route by the layered hexagonal structure, taken as a moving front. It has 2 high summits in PET-MAD, of which r²SCAN+rVV10 refined 1.", "barrier_meV_per_formula_unit": {"r²SCAN+rVV10": 45.2, "HSE06": 44.0}, "note": "Its columns are in step at its top, as at a saddle of uniform reversal, though a single atom can lead the motion there. That top is lower than the bands above found.", "r²SCAN+rVV10": {"barrier_eV_per_cell": 2.17, "columns_at_the_top": {"under a fifth of the way": 0, "on their way": 24, "over four fifths of the way": 0}}, "top": {"r²SCAN+rVV10": {"a_A": 3.457, "c_A": 4.324, "c_over_a": 1.251, "mean_u": 0.5016, "least_and_most_buckling_of_a_column_A": [-0.08, 0.09], "volume_per_cation_site_A3": 22.38, "by_element": {"Al": {"coordination": 4.5, "bond_A": 1.977, "bader_charge_e": 2.51}, "Sc": {"coordination": 4.8, "bond_A": 2.115, "bader_charge_e": 1.88}, "Hf": {"coordination": 4.9, "bond_A": 2.091, "bader_charge_e": 2.35}, "Mg": {"coordination": 4.6, "bond_A": 2.122, "bader_charge_e": 1.7}, "N": {"coordination": 4.5, "bond_A": 2.027, "bader_charge_e": -2.26}}}, "gap_eV": {"r²SCAN+rVV10": 1.77, "HSE06": 2.56}}}, "changes": {"from": "AlN with Sc on 33.3% of the cation sites, stress-free", "the barrier to uniform reversal by the layered hexagonal structure, in meV per formula unit": {"r²SCAN+rVV10": -28.9, "r²SCAN": -29.1, "PBEsol": -23.8, "LDA": -23.9, "HSE06": -28.4, "methods_agree_on_the_sign": "yes"}, "the barrier on the lowest free path found, in meV per formula unit": {"r²SCAN+rVV10": -14.8, "HSE06": -12.9, "methods_agree_on_the_sign": "yes among these, but there is no value in r²SCAN, PBEsol and LDA", "note": "The two paths differ in kind, as only one has its rows in step at its top."}, "the polarisation that reverses by the layered hexagonal structure, in μC/cm²": {"r²SCAN+rVV10": -6.7, "r²SCAN": -6.0, "PBEsol": -8.0, "LDA": -10.2, "methods_agree_on_the_sign": "yes"}}, "r²SCAN+rVV10_structure_at_the_top_by_the_layered_hexagonal_structure": {"cell_A": [[10.285, 0.0, 0.0], [0.0, 11.876, 0.0], [0.0, 0.0, 8.872]], "fractional_positions": {"Al": "0.9977 0.0072 0.9622; 0.1601 0.2438 0.9723; 0.9973 0.1586 0.2164; 0.9951 0.0041 0.4658; 0.1599 0.2427 0.4578; 0.9944 0.1594 0.7121; 0.1602 0.9252 0.2168; 0.9912 0.5010 0.4495; 0.9921 0.6747 0.7093; 0.1585 0.9213 0.7106; 0.3311 0.1651 0.2124; 0.5012 0.4129 0.2082; 0.5041 0.2492 0.4590; 0.3372 0.4986 0.9647; 0.5058 0.7493 0.9569; 0.5028 0.9184 0.2174; 0.5088 0.7548 0.4716; 0.5079 0.9172 0.7113; 0.8364 0.2397 0.9638; 0.6706 0.1609 0.2267; 0.6696 0.9975 0.4596; 0.8345 0.2408 0.4656; 0.6692 0.1575 0.7038; 0.8373 0.9236 0.2229; 0.6666 0.4999 0.4600; 0.8314 0.7545 0.4602; 0.6738 0.6748 0.7088; 0.8341 0.9205 0.7050", "Sc": "0.1696 0.4083 0.2183; 0.9978 0.5029 0.9849; 0.1629 0.7572 0.9688; 0.1595 0.7552 0.4647; 0.3310 0.9956 0.9697; 0.5063 0.2472 0.9791; 0.3358 0.0006 0.4662; 0.3332 0.1665 0.7205; 0.5101 0.4139 0.7261; 0.3403 0.6715 0.2172; 0.3425 0.4962 0.4674; 0.3376 0.6744 0.7182; 0.6706 0.9992 0.9724; 0.8254 0.4030 0.2164; 0.8322 0.7600 0.9696; 0.6656 0.6712 0.2218", "Hf": "0.1583 0.4134 0.7174; 0.8304 0.4140 0.7202", "Mg": "0.9967 0.6749 0.2198; 0.6644 0.5056 0.9740", "N": "0.9991 0.0026 0.2397; 0.1622 0.2327 0.2326; 0.9989 0.1653 0.4861; 0.1510 0.4085 0.4808; 0.9959 0.0011 0.7298; 0.1486 0.2424 0.7392; 0.9982 0.1665 0.9842; 0.1757 0.4097 0.9793; 0.9963 0.4983 0.2311; 0.1706 0.7663 0.2309; 0.9851 0.6596 0.4876; 0.1535 0.9288 0.4848; 0.9947 0.5114 0.7336; 0.1540 0.7597 0.7270; 0.9978 0.6700 0.9778; 0.1511 0.9295 0.9854; 0.3352 0.0023 0.2302; 0.5005 0.2462 0.2353; 0.3322 0.1808 0.4800; 0.5156 0.4078 0.4855; 0.3344 0.9885 0.7285; 0.5163 0.2389 0.7342; 0.3223 0.1711 0.9866; 0.4924 0.4191 0.9836; 0.3440 0.4921 0.2339; 0.5019 0.7649 0.2453; 0.3451 0.6723 0.4825; 0.5139 0.9154 0.4851; 0.3309 0.4962 0.7323; 0.5160 0.7583 0.7260; 0.3454 0.6619 0.9753; 0.5002 0.9045 0.9864; 0.6658 0.9995 0.2380; 0.8360 0.2308 0.2444; 0.6663 0.1625 0.4756; 0.8332 0.4105 0.4814; 0.6701 0.9991 0.7271; 0.8307 0.2339 0.7266; 0.6814 0.1685 0.9971; 0.8326 0.3989 0.9765; 0.6556 0.4926 0.2409; 0.8315 0.7672 0.2410; 0.6695 0.6662 0.4844; 0.8341 0.9220 0.4804; 0.6742 0.5150 0.7273; 0.8330 0.7595 0.7222; 0.6603 0.6747 0.9819; 0.8466 0.9301 0.9904"}}, "notes_on_the_results": {"doubts": ["The free path reaches the same state as the route by the layered hexagonal structure over a lower top whose rows are also in step, so that band's barrier may be only an upper bound. The rest of the free path needn't be uniform, though.", "In r²SCAN, PBEsol and LDA no saddle was found near the free path's top, so it has no value there."]}, "run_times": ["one route's r²SCAN+rVV10 relaxations and elastic bands in our DFT code, with starts and steps from PET-MAD (96 atoms): 784 s on 8 vCPUs (AMD EPYC 9755).", "a search for paths with PET-MAD, and its r²SCAN+rVV10 saddles in our DFT code, 2 runs (96 atoms): 2,913 to 6,811 s each on 16 vCPUs (AMD EPYC 9755, Intel Xeon Platinum 8375C).", "r²SCAN+rVV10 single points in our DFT code, with a search for lower electronic states and Bader charges (96 atoms): 762 s on 8 vCPUs (AMD EPYC 9755).", "the phases, bands and saddle relaxed again in r²SCAN, in our DFT code, with steps from PET-MAD (96 atoms): 710 s on 8 vCPUs (AMD EPYC 9755).", "r²SCAN single points in our DFT code, with a search for lower electronic states (96 atoms): 282 s on 8 vCPUs (AMD EPYC 9755).", "the phases, bands and saddle relaxed again in PBEsol, in our DFT code, with steps from PET-MAD (96 atoms): 799 s on 8 vCPUs (AMD EPYC 9755).", "PBEsol single points in our DFT code, with a search for lower electronic states (96 atoms): 67 s on 8 vCPUs (AMD EPYC 9755).", "the phases, bands and saddle relaxed again in LDA, in our DFT code, with steps from PET-MAD (96 atoms): 1,220 s on 8 vCPUs (AMD EPYC 9755).", "LDA single points in our DFT code, with a search for lower electronic states (96 atoms): 81 s on 8 vCPUs (AMD EPYC 9755).", "HSE06 single points in our DFT code, with a search for lower electronic states (96 atoms): 42 s on one H100.", "r²SCAN+rVV10 single points in our DFT code, with a search for lower electronic states and Berry phases (96 atoms): 556 s on 8 vCPUs (AMD EPYC 9755).", "r²SCAN single points in our DFT code, with a search for lower electronic states and Berry phases (96 atoms): 599 s on 8 vCPUs (AMD EPYC 9755).", "PBEsol single points in our DFT code, with a search for lower electronic states and Berry phases (96 atoms): 150 s on 8 vCPUs (AMD EPYC 9755).", "LDA single points in our DFT code, with a search for lower electronic states and Berry phases (96 atoms): 110 s on 8 vCPUs (AMD EPYC 9755)."]}